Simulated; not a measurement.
{"formula": "CdGeN2", "space_group": "I-42d", "property": "a calculation that gave no result", "of": {"calculation": "the study of a defect in HSE06", "settings": {"put": "Er", "on": "Cd"}}, "method": {"name": "the study of a defect in HSE06, for the crystal as relaxed in r²SCAN", "program": "VASP 6.6.1"}, "notes": ["The remaining notes are on the crystal's structure and ground state.", "The gap in r²SCAN is typically 20 to 30% too narrow, by our tests."], "structure": {"cell": {"a": 4.92, "c": 8.624}, "sites": [["Cd", "4a", 0, 0, 0], ["Ge", "4b", 0, 0, 0.5], ["N", "8d", 0.3186, 0.25, 0.125]], "relaxed_in": "r²SCAN", "starting_structure": "a calculated one from the Materials Project"}, "ground_state": {"method": "r²SCAN", "program": "our DFT code", "energy_above_hull_meV_per_atom": 10, "magnetic_order": "none"}, "notes_on_the_results": {"notes": ["Not enough of the hybrid's runs finished soundly to give an energy.", "The remaining notes are on the crystal's structure and ground state.", "The crystal lies 10 meV per atom above another structure of this formula, one from the Materials Project in space group Pna2_1."]}, "run_times": {"this_calculation": ["Our DFT code, r²SCAN single point (8 atoms, 5×5×5 k-mesh): 8 s on 4 vCPUs (AMD EPYC).", "Our DFT code, HSE06 single point with band energies (8 atoms, 128 k-points, bands at 1 k-point): 18 s on 16 vCPUs (AMD EPYC).", "Our DFT code, r²SCAN single point with band energies (8 atoms, 6×6×6 k-mesh, bands at 4 k-points): 10 s on 4 vCPUs (AMD EPYC).", "Our DFT code, r²SCAN DFPT Γ-point phonons, permittivity and Born charges with their ground state (8 atoms, 200 k-points, 600-point k-mesh for the density and further k-points of its own for the field's response): 42 s on 16 vCPUs (AMD EPYC).", "pydefect, finite-size charge corrections, 8 runs: 2 s each on 4 vCPUs (AMD EPYC), summing to 16 s."]}}